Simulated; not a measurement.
{"formula": "Hg3BeS4", "space_group": "I-42m", "property": "spin–orbit splittings at the band edges", "method": {"name": "r²SCAN with spin–orbit coupling", "program": "dft", "known_error": "In our tests on 11 semiconductors with no atom heavier than tellurium, r²SCAN's split-off energies were typically 5% under the measured ones (in Carrier and Wei, arXiv:cond-mat/0403409), while its gaps are usually too narrow, and its spin splittings have had only one test against measurement (Sakano et al., arXiv:1205.3005)."}, "notes": ["The bands, and so the gap, were made self-consistent with spin–orbit coupling, with no atom moved."], "caution": "Some of these results are doubtful; see the notes after them.", "structure": {"cell": {"a": 5.661, "c": 11.19}, "sites": [["Hg", "2a", 0, 0, 0], ["Hg", "4d", 0, 0.5, 0.25], ["Be", "2b", 0, 0, 0.5], ["S", "8i", 0.2164, 0.2164, 0.39]], "relaxed_in": "r²SCAN", "starting_structure": "a calculated one from the Open Quantum Materials Database"}, "values": {"r²SCAN_gap_without_the_coupling_eV": 0.79, "r²SCAN_gap_with_the_coupling_eV": 0.78, "valence_top_at": "Γ", "conduction_bottom_at": "Γ", "valence_spin_splitting_meV": 0, "valence_spin_splitting_coefficient_α_eV_Å": 0.21, "conduction_spin_splitting_meV": 0, "conduction_spin_splitting_coefficient_α_eV_Å": "under 0.05"}, "ground_state": {"method": "r²SCAN", "program": "dft", "energy_above_hull_meV_per_atom": 50, "magnetic_order": "none"}, "notes_on_the_results": {"notes": ["r²SCAN's gap with the coupling, 0.78 eV, is well under HSE06's with spin–orbit coupling, 1.37, which can make the spin splittings many times too large.", "Without the coupling, the valence edge at Γ has three levels within 155 meV. With it, the second pair of levels there lies 26 meV lower than the first, and the third 167 meV lower. The closest fit to one threefold level has a split-off energy of 35 meV. That doesn't count as a value, since unrelated levels can fit so small an energy by chance.", "Without the coupling, the conduction edge isn't a threefold level that lies clear of the other bands, so it gets no split-off energy.", "Spins at the valence edge: the band's two branches lie within 1 meV of each other. Near Γ they part by 2αk, with a linear coefficient α of 0.21 eV Å across [0 0 1] and next to nothing along it. The two branches carry next to no spin.", "Spins at the conduction edge: the band's two branches lie within 1 meV of each other. Near Γ they have no splitting that is linear in k, or one with a coefficient under 0.05 eV Å.", "The remaining notes are on the crystal's structure and ground state.", "Without spin–orbit coupling, a narrow gap in r²SCAN of a compound of Sb, Te, Hg or Tl can be too wide as well as too narrow."]}, "run_times": {"this_property": ["r²SCAN+SOC single point with band energies (8 atoms, 75 k-points, with a search for the band edges over many further k-points): 21 s on 16 vCPUs (AMD EPYC)."]}}